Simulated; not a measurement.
{"formula": "Y4IrAl3", "space_group": "Pmm2", "property": "orbital make-up of the electronic states", "method": {"name": "r²SCAN, with Löwdin's projections of the states", "program": "our DFT code", "known_error": "In our tests on 61 crystals, our DFT code and VASP agreed within 0.05 eV on a centre and 1 point on a share nine times in ten, but another choice of orbitals often changes a share by 10 to 60% of itself, and typically moves a centre by 0.1 eV, or by 0.3 for an early metal's d and 0.7 for a metal's p."}, "notes": ["Our DFT code projects the states on free atoms' orbitals, made orthogonal by Löwdin's method, and our own script averages over energy, so counts and shares are approximate.", "A shell's centre is the mean energy of the middle 80% of its filled states, over all its element's atoms, and its marks are the means around their 10% and 90% points. Its count includes its share of the bonds, so a formally empty shell has one too.", "Energies are from the Fermi level, and states are counted down to −12 eV, or −17 for Y 4d and Al 3p. A shell may have gaps between its marks, so its centre is a mean and needn't be a level. Weight in a distant band can pull a mark far out, and the centre too.", "Densities of states are of both spins, and are converged to about 5%, except beside narrow peaks and in dips. Those at the Fermi level are averaged over about 0.1 eV, so beside a steep edge they take in its tail.", "The rest of the states lies in shells that aren't named, such as most elements' outer s, or in no orbital, as between the atoms. Most metals' empty p shells aren't projected on, so their neighbours' counts and shares take in part of that weight.", "The d shell of Y is wide enough to take in part of the neighbours' states, so its weight in the filled states and at the Fermi level can be too high.", "These states are calculated without spin–orbit coupling, which would split Ir 5d."], "caution": "The crystal's structure or ground state is in some doubt; see the notes after the results.", "structure": {"cell": {"a": 3.934, "b": 4.379, "c": 11.147}, "sites": [["Y", "1a", 0, 0, 0], ["Y", "1b", 0, 0.5, 0.319], ["Y", "1c", 0.5, 0, 0.5348], ["Y", "1d", 0.5, 0.5, 0.8049], ["Ir", "1a", 0, 0, 0.7279], ["Al", "1b", 0, 0.5, 0.6012], ["Al", "1c", 0.5, 0, 0.2323], ["Al", "1d", 0.5, 0.5, 0.0947]], "relaxed_in": "r²SCAN", "starting_structure": "a calculated one from the Alexandria database"}, "values": {"filled_shells": {"Y 4d": {"electrons_per_atom": 2.0, "centre_eV": -1.75, "lower_mark_eV": -4.6, "upper_mark_eV": -0.2}, "Ir 5d": {"electrons_per_atom": 8.1, "centre_eV": -2.58, "lower_mark_eV": -3.5, "upper_mark_eV": -1.4}, "Al 3p": {"electrons_per_atom": 2.3, "centre_eV": -2.08, "lower_mark_eV": -4.8, "upper_mark_eV": -0.4}}, "states_at_the_fermi_level_per_eV_per_atom": 0.73, "mean_states_per_eV_per_atom_in_ranges_from_the_fermi_level": {"−1.5 to 0 eV": 0.73, "−0.3 to 0 eV": 0.82, "0 to 0.3 eV": 0.66, "0 to 1.5 eV": 0.77}, "shares_at_the_fermi_level_percent": {"Y 4d": 60, "Al 3p": 22, "Ir 5d": 6, "the rest": 12}, "states_at_the_fermi_level_per_eV_per_atom_of_its_element": {"Y 4d": 0.87, "Ir 5d": 0.35, "Al 3p": 0.42}}, "ground_state": {"method": "r²SCAN", "program": "our DFT code", "energy_above_hull_meV_per_atom": 68, "magnetic_order": "ferromagnetic", "kind_of_order_is_decided_in_this_method": false}, "notes_on_the_results": {"notes": ["Within 1.5 eV of the Fermi level the density of states, per eV and atom and averaged over about 0.1 eV, is highest (0.90) at +0.55 eV. Within 1.5 eV of the Fermi level it is lowest (0.55) at −1.00 eV.", "The remaining notes are on the crystal's structure and ground state.", "The magnetic order is undecided, since a rougher run with opposed spins, which are slight within the atomic spheres, ended near or below parallel spins and wasn't followed up. DFT often gives a metal weak moments that the real one lacks, so this one's may not be real."]}, "run_times": {"this_property": ["Our DFT code, r²SCAN single point with density of states, 2 runs (8 atoms, 1,530-point k-mesh for the density of states, spin-polarised): 77 s (288 k-points) and 2.2 min (840 k-points) on 16 vCPUs (AMD EPYC)."]}}